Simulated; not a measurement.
{"fragment": "CHCHCHCHC", "formula": "C5H4", "face": "RhAl(110)", "about": "Part of a network of reactions for the thermal atomic layer deposition of RhAl on itself. The slab was cut from the crystal at rev-vdW-DF2's lattice (a = 2.990 Å), and is 6.4 Å thick, with its lowest 50% of atoms held and Al and Rh outermost. In rev-vdW-DF2 it had the lowest surface energy of 8 endings of 5 low-index faces that aren't polar, each in its smallest cell, at chemical potentials midway between those of the film's equilibria with its two neighbouring solids. In rev-vdW-DF2's tests of this slab with Cl, CO and an adatom, a finer k-mesh than the energies' moved an energy of adsorption by up to 0.04 eV (2.3%), a wider cell (where the site was the same) by 0.009 eV (0.5%), and more held layers by 0.06 eV (3.7%), where the percentages are of those energies' mean size.", "method": "Plane-wave PAW DFT. rev-vdW-DF2 made the structures and vibrations, from starts that learned potentials proposed, and r²SCAN+rVV10, optB88-vdW and RPBE are single points on those structures. optB88-vdW is close kin to rev-vdW-DF2, so their agreement shows little, and RPBE has no dispersion, so it binds large fragments too weakly. A star marks what is adsorbed. Each fragment is alone in its cell on a clean face, where a film that grows is crowded and rough. Energies are electronic, with no zero-point energy unless they say so. The slab is Al32Rh32, with its lowest 32 atoms held, in a cell of 1.01 nm² by 25 Å, with a dipole correction. Its k-mesh is 2×2 shifted for structures and 3×3 for energies, which are extrapolated from a Gaussian smearing of 0.2 eV. Each energy had a search for lower electronic states. rev-vdW-DF2's also tested for a magnet, and the other methods have spin only where it found one. Free molecules and solids were relaxed in rev-vdW-DF2 too, in cells and meshes of their own, and each method has one cutoff for them and the slab. Atoms count as bonded within 1.22 times the sum of their covalent radii plus 0.1 Å, and hollows of different stacking aren't told apart. Wavenumbers are with the slab held still, so by the reduced mass the stretch of a bond to one of its atoms is too low, by up to about half where that atom is much the lighter.", "search": "The learned potential PET-MAD relaxed 112 starts, which were made by docking it at random sites. It then tried 96 changes to the lowest. Another learned potential relaxed 144 more starts. DFT relaxed 5 of the proposed structures.", "known_errors": ["Against 9 binding energies of H, O and small molecules on Ru, Rh and Ir, derived from measurements, the mean absolute error was 0.33 eV (29% of the mean size) in rev-vdW-DF2, 0.49 (43%) in r²SCAN+rVV10, 0.33 (29%) in optB88-vdW and 0.29 (25%) in RPBE. In rev-vdW-DF2, all of them were too strong. RPBE's error is mostly that of NH₃ and two alkanes, which it binds too weakly or not at all. In rev-vdW-DF2, 7 differences between them of over 0.2 eV (0.61 on average) were 25% off, and 100% had the right sign. So rev-vdW-DF2 missed our pass mark (0.2 eV and 25%, with differences under 50% off and 85% right in sign). Trends between faces are barely tested. No measured case had a halogen, a precursor or a large ligand, or was on Mo or a compound.", "A random 75 early fragments were searched again, about three times as hard and from another seed. In rev-vdW-DF2 that found a state over 0.1 eV lower (3% of a mean formation energy) in 6 of them, by at most 0.8 eV. The larger ones among them had had about 50 to 65 starts on PET-MAD, where later ones have 112."], "first_starts_that_became_something_else_on_PET-MAD": {"cyclo[CCHCHCHCH]*": 5, "CHCCHCHC* + H*": 2, "CHCHCHCCH*": 2, "cyclo[CCH(CHCH)CH]*": 1, "others": 1}, "formation_energy_eV": {"reaction": "5 CH4(g) → CHCHCHCHC* + 8 H2(g)", "rev-vdW-DF2": 6.36, "r²SCAN+rVV10": 7.03, "optB88-vdW": 6.42, "RPBE": 7.93, "range": "1.57 eV, 23% of their mean size (0.67 eV without RPBE)", "signs": "agree"}, "in_rev-vdW-DF2": {"bonded": "C to 1 Al and 2 Rh (×2); H to 1 Rh", "bonds_to_the_slab_Å": {"C1–Rh(s)": [2.02, 2.05], "C1–Al(s)": [2.15], "C8–Rh(s)": [2.08, 2.28], "C8–Al(s)": [2.26], "H9–Rh(s)": [1.94]}, "own_bonds_Å": {"C1–C2": 1.39, "C2–H3": 1.1, "C2–C4": 1.42, "C4–H5": 1.09, "C4–C6": 1.39, "C6–H7": 1.1, "C6–C8": 1.41, "C8–H9": 1.16}, "bader_charge_e": -1.25, "bader_charges_e": {"C1": -0.68, "C2": -0.06, "H3": 0.05, "C4": -0.01, "H5": 0.04, "C6": -0.03, "H7": 0.04, "C8": -0.59, "H9": 0.01}, "work_function_eV": {"clean": 5.05, "with_it": 4.41}, "d_band_centre_of_the_bonded_atoms_when_clean_eV": -1.61, "largest_move_of_a_slab_atom_Å": 0.26, "wavenumbers_cm-1": "60 155 180 231 309 353 418 441 515 570 621 720 832 852 915 978 1123 1205 1214 1233 1368 1422 1482 2348 3016 3022 3084", "poses_and_their_eV_above_it_on_the_structures_mesh": [["C to 1 Al and 2 Rh (×2); H to 1 Rh", 0.0], ["C to 2 Al and 2 Rh; C to 1 Al and 2 Rh; H to 1 Al", 0.06]], "structure_Å": "C1 0.00 0.00 1.28; C2 -0.68 0.34 2.44; H3 -0.43 1.30 2.92; C4 -1.67 -0.45 3.07; H5 -2.12 -0.05 3.99; C6 -2.08 -1.71 2.65; H7 -2.79 -2.24 3.30; C8 -1.62 -2.39 1.50; H9 -1.68 -3.52 1.73; Al(s) -1.42 1.00 0.01; Rh(s) 1.25 0.76 -0.11; Rh(s) -0.36 -1.60 0.05; Al(s) -3.09 -1.47 0.05; Rh(s) -2.07 -3.93 -0.13"}, "run_times": ["a search for a fragment's poses with the learned potential PET-MAD (73 atoms): 525 s on 16 vCPUs (Intel Xeon).", "relaxations with a learned potential, and not DFT (73 atoms): 15 s on one shared H100.", "rev-vdW-DF2 relaxation of a slab, 6 runs (64 to 73 atoms): 21 to 365 s each on 16 vCPUs (AMD EPYC, Intel Xeon).", "rev-vdW-DF2 single point on a slab, with a search for lower electronic states, 4 runs (64 to 73 atoms): 12 to 706 s each on 16 vCPUs (AMD EPYC, Intel Xeon).", "r²SCAN+rVV10 single point on a slab, with a search for lower electronic states, 2 runs (64 to 73 atoms): 72 to 109 s each on 16 vCPUs (AMD EPYC).", "optB88-vdW single point on a slab, with a search for lower electronic states, 2 runs (64 to 73 atoms): 21 to 26 s each on 16 vCPUs (AMD EPYC).", "RPBE single point on a slab, with a search for lower electronic states, 2 runs (64 to 73 atoms): 18 to 28 s each on 16 vCPUs (AMD EPYC).", "rev-vdW-DF2 force constants of an adsorbate by finite differences in the DFT code, 2 runs (73 atoms): 241 to 250 s each on 16 vCPUs (AMD EPYC)."]}